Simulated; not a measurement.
{"subject": "Diffusion of one Fe adatom on Rh(111)", "series": ["Adatoms on Rh(111), in which the adatom changes", "Fe adatoms on metals' close-packed faces, in which the substrate's metal changes"], "substrate": "The cell has Rh₆₄ and one adatom, in 10.69 × 10.69 Å at 60°, and is 22.1 Å high. It was cut from the fcc crystal (a = 3.780 Å in PBEsol), with close-packed rows along x, and its lowest 32 atoms are held. The clean slab was relaxed in each semilocal method, also from one random shake, which found nothing lower by over 0.02 eV. No other reconstruction was tried, whatever the real face does.", "method": {"PBEsol": "Plane-wave PAW in the DFT code, with a cutoff of 420 eV (the middle of a smooth one), 3 × 3 k-points centred on Γ, Gaussian smearing of 0.15 eV extrapolated to zero, and a dipole correction. Spin is collinear, with a free moment. Each site and saddle is converged to 0.03 eV/Å on DFT's own forces, and each saddle's DFT curvature along its path is negative or nearly zero, unless a doubt says otherwise. Forces had an SCF tolerance of 1e-6 eV an atom, which is looser than the default. Each energy had the default, and the program's search for lower electronic states. In a magnetic slab that search keeps the order of the slab's moments.", "r²SCAN+rVV10": "Converged in the same way at its own lattice constant (+0.2%), with a cutoff of 510 eV. Its points began at PBEsol's, and it had no search of its own for other sites or paths.", "RPBE": "Converged in the same way at its own lattice constant (+1.9%), with a cutoff of 420 eV. Its points began at PBEsol's, and it had no search of its own for other sites or paths.", "search": "The learned potential PET-OMat-S v1.0.0, corrected to this case's 10 PBEsol points, proposed the structures. From 6 unlike places it found 2 sites and traced 2 paths between sites, and 4 exchanges with one surface atom, of which DFT followed the lowest if it came within about 0.6 eV of the hops. Every energy here is DFT's, but which sites a saddle joins, and the stability of each point in other directions, rest on that corrected potential. An exchange that DFT didn't follow can still end far below the adatom's lowest site.", "left_out": "The energies have no zero-point or thermal part, and no spin–orbit coupling. The cell is neutral, and the surface has no defects but those named."}, "known_errors": ["Against 87 measured barriers on flat faces, mostly of metals, r²SCAN+rVV10's median error is 26% (0.08 eV), more often too high than too low, which misses our mark of 20%. Between cases that share an adatom or a substrate and differ by over 0.1 eV, it has the right order in 169 of 186 pairs, with a mean error of 47% of the mean difference. The measurements have errors too, and those of different laboratories sometimes differ severalfold. On the 67 that all three have, the median errors are 25% in r²SCAN+rVV10, 26% in PBEsol and 19% in RPBE.", "Against 26 measured adsorption energies of metal atoms, nearly all on metals, r²SCAN+rVV10's median error is 26% (0.53 eV; always guessing the measured median gives 15%), and it binds too strongly in 21. That misses our mark of 10%.", "A harder search from other starts, begun on another potential, was made for 24 random cases of this sort. It changed none of 31 barriers by over 0.03 eV, and 2 more had a value in only one of the searches. Rearranged structures are only met by chance, and it met one over 0.1 eV below the usual search's lowest in 1 of those cases. In one its lowest site was 1.6 eV (20%) higher.", "In 15 random cases on flat metals, two more layers with a finer k-mesh and more vacuum changed barriers by a mean of 0.01 eV (2% of their mean size) and at most 0.03 eV, and adsorption energies by a mean of 0.04 eV (1% or less of their mean size) and at most 0.14 eV. In 1 case the larger cell gave no barrier. In one more the two cells' lowest sites were unlike structures, 2.8 eV apart.", "In 11 random cases on flat metals, a wider cell changed barriers by a mean of 0.01 eV (3% of their mean size) and at most 0.07 eV, and adsorption energies by a mean of 0.04 eV (1% of their mean size) and at most 0.11 eV. In one more the two cells' lowest sites were unlike structures, 1.1 eV apart."], "meanings": "An adsorption energy is from the clean slab and the free atom, and is negative where the atom binds. A barrier for hopping is the highest saddle on the lowest route that was found from the adatom's lowest site to a copy of it, less that site's energy. A structure counts as rearranged, and not as a site, if an atom of the slab has left its place, or if the adatom lies over 2 Å below where it would touch the slab from above (by covalent radii).", "doubts": ["Some of these results are doubtful; see the notes after them."], "energies_eV": {"barrier for hopping, in the easiest direction": {"PBEsol": 0.207, "r²SCAN+rVV10": 0.194, "RPBE": 0.176}, "adsorption energy": {"PBEsol": -4.691, "r²SCAN+rVV10": -4.272, "RPBE": -3.566}}, "agreement_between_methods": ["The barrier for hopping spans 0.031 eV among these 3 methods, or 16% of their mean size.", "The adsorption energy spans 1.125 eV among these 3 methods, or 27% of their mean size.", "They agree on the sign of each energy that more than one of them gives."], "rates_per_second": {"about": "At 25, 100, 250 and 400 °C, for crossing one copy of that saddle from the site that its barrier counts from, by transition-state theory with no tunnelling or recrossing. Every method takes PBEsol's prefactors, which treat the adatom alone, on a held slab, as a quantum harmonic oscillator. The prefactors haven't been checked against measurements, and an error of 0.1 eV in a barrier changes a rate 49-fold at 25 °C and 5.6-fold at 400 °C.", "hopping, in the easiest direction": {"prefactor": "2.8e12, 2.8e12, 2.8e12, 2.8e12 (from vibrations of 3.7, 3.7 and 7.1 THz at the site, and 4.8 and 7.2 THz across the saddle)", "PBEsol": "8.9e8, 4.5e9, 2.8e10, 7.9e10", "r²SCAN+rVV10": "1.5e9, 6.7e9, 3.8e10, 9.9e10", "RPBE": "3.0e9, 1.2e10, 5.7e10, 1.4e11", "fastest_over_slowest": "3.3, 2.6, 2, 1.7"}}, "routes_in_PBEsol": {"barrier for hopping, in the easiest direction": "Routes of this height span the whole plane. On the corrected potential one of them has 2 moves, of 1.5 and 1.5 Å, and advances by (1.3, 2.3) Å."}, "sites_and_saddles_in_PBEsol": {"lowest site": {"place": "an hcp hollow (above an atom of the second layer)", "nearest_neighbours_A": "3 Rh at 2.35", "height_over_the_clean_slab's_outermost_atom_A": 1.74, "most_displaced_atom_of_the_slab": "Rh, by 0.09 Å", "adatom's_Bader_charge_e": 0.5, "adatom's_Hirshfeld_moment_muB": 3.35, "cell's_moment_muB": 4.16, "change_in_the_work_function_eV": -0.53, "atoms_around_the_adatom_A": "Fe 0.00 0.00 0.00; Rh 1.40 0.81 -1.70; Rh 0.00 -1.62 -1.70; Rh -1.40 0.81 -1.70; Rh 2.68 -1.55 -1.73; Rh 0.00 3.09 -1.73; Rh -2.68 -1.55 -1.73; Rh 0.00 0.00 -3.88"}, "saddle of the hop": {"energy_over_the_lowest_site_eV": 0.207, "place": "a bridge", "nearest_neighbours_A": "1 Rh at 2.28, 1 Rh at 2.29", "height_over_the_clean_slab's_outermost_atom_A": 1.78, "most_displaced_atom_of_the_slab": "Rh, by 0.11 Å", "adatom's_Bader_charge_e": 0.49, "adatom's_Hirshfeld_moment_muB": 3.35, "cell's_moment_muB": 3.88, "change_in_the_work_function_eV": -0.56, "adatom's_rough_share_of_the_motion_along_the_path": 0.96, "atoms_around_the_adatom_A": "Fe 0.00 0.00 0.00; Rh 0.66 1.28 -1.77; Rh -0.79 -1.21 -1.77; Rh 1.91 -1.10 -1.71; Rh -2.06 1.19 -1.72; Rh 3.29 1.21 -1.77; Rh 0.60 -3.45 -1.77; Rh -0.74 0.43 -3.93; Rh -0.75 3.53 -1.78; Rh -3.43 -1.12 -1.78"}, "other site 1": {"energy_over_the_lowest_site_eV": 0.086, "place": "an fcc hollow (above no atom of the second layer)", "nearest_neighbours_A": "3 Rh at 2.36", "height_over_the_clean_slab's_outermost_atom_A": 1.79, "most_displaced_atom_of_the_slab": "Rh, by 0.08 Å", "adatom's_Bader_charge_e": 0.5, "adatom's_Hirshfeld_moment_muB": 3.34, "cell's_moment_muB": 4.06, "change_in_the_work_function_eV": -0.56, "atoms_around_the_adatom_A": "Fe 0.00 0.00 0.00; Rh 1.39 -0.80 -1.73; Rh 0.00 1.60 -1.73; Rh -1.39 -0.80 -1.73; Rh 2.68 1.55 -1.77; Rh 0.00 -3.10 -1.77; Rh -2.68 1.55 -1.77"}}, "clean_surface": {"work_function_eV": {"PBEsol": 5.29, "r²SCAN+rVV10": 5.21, "RPBE": 4.95}, "top_layer's_d_band_centre_from_the_Fermi_level_eV": {"PBEsol": {"Rh": -1.87}}, "largest_Hirshfeld_moment_of_an_atom_muB": {"PBEsol": 0.0, "r²SCAN+rVV10": 0.5, "RPBE": 0.0}}, "free_atom": {"moment_muB": {"PBEsol": 4.0, "r²SCAN+rVV10": 4.0, "RPBE": 4.0}}, "notes_on_the_results": {"doubts": ["The clean slab is magnetic in r²SCAN+rVV10 (up to 0.50 μB on an atom), but not in PBEsol and RPBE. That magnetism may be an error of the functional, which its values then carry."]}, "run_times": ["r²SCAN+rVV10 relaxation of a bulk metal in the DFT code (1 atoms): 9 s on 8 vCPUs (AMD EPYC).", "r²SCAN+rVV10 relaxation of a clean slab (64 atoms): 1,197 s on 16 vCPUs (AMD EPYC).", "PBEsol relaxation of a bulk metal in the DFT code (1 atoms): 8 s on 8 vCPUs (AMD EPYC).", "PBEsol relaxation of a clean slab, 2 runs (64 atoms): 31 to 162 s each on 16 vCPUs (AMD EPYC).", "search for sites and paths on the learned potential PET-OMat-S v1.0.0 (65 atoms): 132 s on 8 vCPUs (AMD EPYC).", "PBEsol single points that steer the search in the DFT code, 2 runs (65 atoms): 13 to 14 s each on one H100.", "search for sites and paths on the learned potential PET-OMat-S v1.0.0, corrected to the DFT points so far, 2 runs (65 atoms): 125 to 126 s each on 8 vCPUs (AMD EPYC, Intel Xeon).", "PBEsol points that settle a minimum, and its search for lower states, in the DFT code, 2 runs (65 atoms): 27 to 56 s each on one H100.", "PBEsol points that settle a saddle, and its search for lower states, in the DFT code (65 atoms): 27 s on one H100.", "PBEsol single point of a clean slab, with the search for lower states, in the DFT code (64 atoms): 168 s on 16 vCPUs (AMD EPYC).", "PBEsol states of a free atom in the DFT code (1 atoms): 20 s on 8 vCPUs (AMD EPYC).", "PBEsol single points for the adatom's vibrations in the DFT code, 2 runs (65 atoms): 24 to 31 s each on one H100.", "r²SCAN+rVV10 single point of a clean slab, with the search for lower states, in the DFT code (64 atoms): 335 s on 16 vCPUs (AMD EPYC).", "r²SCAN+rVV10 states of a free atom in the DFT code (1 atoms): 74 s on 8 vCPUs (AMD EPYC).", "r²SCAN+rVV10 points that settle a minimum, and its search for lower states, in the DFT code, 2 runs (65 atoms): 40 to 43 s each on one H100.", "r²SCAN+rVV10 points that settle a saddle, and its search for lower states, in the DFT code (65 atoms): 61 s on one H100.", "RPBE relaxation of a bulk metal in the DFT code (1 atoms): 8 s on 8 vCPUs (AMD EPYC).", "RPBE relaxation of a clean slab, 2 runs (64 atoms): 42 to 255 s each on 16 vCPUs (AMD EPYC).", "RPBE single point of a clean slab, with the search for lower states, in the DFT code (64 atoms): 211 s on 16 vCPUs (AMD EPYC).", "RPBE states of a free atom in the DFT code (1 atoms): 76 s on 8 vCPUs (AMD EPYC).", "RPBE points that settle a minimum, and its search for lower states, in the DFT code, 2 runs (65 atoms): 25 to 29 s each on one H100.", "RPBE points that settle a saddle, and its search for lower states, in the DFT code (65 atoms): 32 s on one H100."]}